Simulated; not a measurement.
{"formula": "Tl3Ho2ScS6", "space_group": "C2/m", "property": "band gap", "method": {"name": "HSE06, without phonons or spin–orbit coupling, but for the values that name the coupling", "program": "our DFT code", "known_error": "In our tests on six semiconductors with 4f electrons in the core, HSE06's gap was narrower than the measured one, mostly an edge of absorption, by 0.35 eV on average and by up to 0.6."}, "notes": ["Real 4f levels can lie within the gap, and absorb light below it.", "Coordinates of k are in the reciprocal axes of the conventional cell.", "The remaining notes are on the crystal's structure and ground state.", "Ho is calculated as trivalent, with its 4f electrons held in the core, so their moment and levels are left out. Its PAW file is pslibrary's, regenerated with an added f projector that was set by agreement with VASP.", "The ground state's values with spin–orbit coupling are our DFT code's without it, plus the changes that VASP finds in r²SCAN, since our DFT code can't add it with our PAW files that hold 4f electrons in the core."], "caution": "The crystal's structure or ground state is in some doubt; see the notes after the results.", "structure": {"cell": {"a": 6.758, "b": 11.698, "c": 7.782, "beta": 106.82}, "sites": [["Tl", "2a", 0, 0, 0], ["Tl", "4g", 0, 0.331, 0], ["Ho", "4h", 0, 0.1666, 0.5], ["Sc", "2d", 0, 0.5, 0.5], ["S", "4i", 0.244, 0, 0.6981], ["S", "8j", 0.226, 0.3393, 0.6949]], "relaxed_in": "r²SCAN+rVV10", "starting_structure": "a calculated one from the Alexandria database"}, "values": {"band_gap_eV": 1.74, "gap_type": "indirect", "valence_top_at": "zone-boundary point k = (0, 0, 0.5)", "conduction_bottom_at": "zone-boundary point k = (0, 1, 0)", "least_direct_gap_eV": 2.38, "least_direct_gap_at": "zone-boundary point k = (0, 0, 0.5)", "band_gap_with_spin_orbit_eV": 1.63, "least_direct_gap_with_spin_orbit_eV": 2.19}, "ground_state": {"method": "r²SCAN+rVV10", "program": "our DFT code", "energy_above_hull_meV_per_atom": 6, "band_gap_eV": 1.43, "band_gap_with_spin_orbit_eV": 1.32, "magnetic_order_without_4f_moments": "none"}, "notes_on_the_results": {"notes": ["The gap with spin–orbit coupling is HSE06's, less the 0.11 eV that the coupling takes from the gap in VASP's r²SCAN on this structure. That is only an estimate, and may be too wide, since VASP's band edges weren't searched for. The least direct gap with it is estimated in the same way. The coupling can't be added in our DFT code, since our PAW files with 4f electrons in the core are only scalar-relativistic.", "The remaining notes are on the crystal's structure and ground state.", "The ground state's band edges weren't searched for again with spin–orbit coupling, so its gap with that may be too wide."]}, "run_times": {"this_property": ["Our DFT code, HSE06 single point with band energies (12 atoms, 48 k-points, bands at 3 k-points): 3.4 min on 16 vCPUs (Intel Xeon)."]}}